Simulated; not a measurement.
{"formula": "KYbW2O8", "space_group": "C2/c", "property": "formation and cohesive energy", "units": {"formation energy": "eV per atom", "cohesive energy": "eV per atom"}, "notes": ["These energies are for 0 K, without zero-point motion, and without spin–orbit coupling unless their method names it.", "The starting structure is a calculated one from the Materials Project, with 24 atoms in the primitive cell.", "The ground states with a U are in PBE+U (U = 6.2 eV on W).", "Each ground state has the lowest of a few collinear magnetic orders, which needn't be the real crystal's.", "A method without structure_from relaxed the crystal itself. Its time sums all of its runs on this crystal, with any search of magnetic orders. A method with structure_from starts from that ground state, whose runs its time leaves out, and so does one with relaxed_again_from, which then relaxes the crystal by its own method. Runs on elements and free atoms, which many crystals share, are mostly left out too. Machines differ, so like runs' times can differ severalfold. K-points are counted before symmetry."], "notes_on_several_methods": [{"methods": ["LDA", "PBE", "PBEsol", "revPBE", "RPBE", "BEEF-vdW", "optB86b-vdW", "optB88-vdW", "PBE+D3", "rev-vdW-DF2", "revPBE+D3", "rVV10", "vdW-DF-cx", "vdW-DF3-opt2"], "note": "The ground state's runs didn't search the filling of the open d or f shell, so a state of lower energy, perhaps with a gap, may have been missed."}, {"methods": ["r²SCAN", "r²SCAN+D3", "r²SCAN+D4", "r²SCAN+rVV10", "r²SCAN+rVV10, corrected for spin–orbit coupling", "r²SCAN, corrected for spin–orbit coupling"], "note": "r²SCAN binds trivalent Yb too weakly, by about 0.6 eV for each Yb atom beyond its usual error, and a compound of divalent Yb too weakly as well, in our tests against measurement. It also puts Yb's filled 4f levels too high, which narrows the gap of a compound of divalent Yb or closes it."}], "calculated": {"the local density approximation": [{"method": "LDA", "program": "our DFT code", "notes": ["Its PAW files were made for PBE, and in tests two programs' LDA formation energies typically differed by 0.01 eV per atom, and by 0.02 in oxides."], "values": {"formation energy": -2.731}, "magnetic_order": "ferromagnetic", "vCPU_hours": 19, "longest_run": "Our DFT code, LDA single point (48 atoms, 192 k-points, spin-polarised): 16 min on 16 vCPUs (AMD EPYC)"}], "GGAs": [{"method": "PBE", "program": "our DFT code", "values": {"formation energy": -2.406}, "magnetic_order": "ferromagnetic, undecided", "vCPU_hours": 42, "longest_run": "Our DFT code, PBE relaxation (48 atoms, 75 k-points, spin-polarised, 14 steps): 36 min on 32 vCPUs (AMD EPYC)"}, {"method": "PBEsol", "program": "our DFT code", "values": {"formation energy": -2.465}, "magnetic_order": "ferromagnetic", "vCPU_hours": 13, "longest_run": "Our DFT code, PBEsol single point (48 atoms, 180 k-points, spin-polarised): 11 min on 16 vCPUs (Intel Xeon)"}, {"method": "revPBE", "program": "our DFT code", "values": {"formation energy": -2.255}, "magnetic_order": "ferromagnetic, undecided", "vCPU_hours": 30, "longest_run": "Our DFT code, revPBE relaxation (48 atoms, 144 k-points, spin-polarised, 8 steps): 36 min on 16 vCPUs (Intel Xeon)"}, {"method": "RPBE", "program": "our DFT code", "values": {"formation energy": -2.252}, "magnetic_order": "ferromagnetic, undecided", "vCPU_hours": 110, "longest_run": "Our DFT code, RPBE relaxation (48 atoms, 75 k-points, spin-polarised, 21 steps): 2.4 h on 32 vCPUs (Intel Xeon)"}], "GGAs with dispersion forces": [{"method": "BEEF-vdW", "program": "VASP 6.6.1", "values": {"formation energy": -2.416}, "magnetic_order": "ferromagnetic, undecided"}, {"method": "optB86b-vdW", "program": "VASP 6.6.1", "values": {"formation energy": -2.579}, "magnetic_order": "ferromagnetic"}, {"method": "optB88-vdW", "program": "VASP 6.6.1", "values": {"formation energy": -2.673}, "magnetic_order": "ferromagnetic"}, {"method": "PBE+D3", "program": "our DFT code", "values": {"formation energy": -2.446}, "magnetic_order": "ferromagnetic, undecided", "vCPU_hours": 41, "longest_run": "Our DFT code, PBE+D3 relaxation (48 atoms, 75 k-points, spin-polarised, 13 steps): 32 min on 16 vCPUs (Intel Xeon)"}, {"method": "rev-vdW-DF2", "program": "VASP 6.6.1", "values": {"formation energy": -2.562}, "magnetic_order": "ferromagnetic, undecided"}, {"method": "revPBE+D3", "program": "our DFT code", "values": {"formation energy": -2.342}, "magnetic_order": "ferromagnetic, undecided", "vCPU_hours": 165, "longest_run": "Our DFT code, revPBE+D3 relaxation (48 atoms, 180 k-points, spin-polarised, 12 steps): 4.0 h on 32 vCPUs (AMD EPYC)"}, {"method": "rVV10", "program": "VASP 6.6.1", "values": {"formation energy": -2.623}, "magnetic_order": "ferromagnetic, undecided"}, {"method": "vdW-DF-cx", "program": "VASP 6.6.1", "values": {"formation energy": -2.509}, "magnetic_order": "ferromagnetic"}, {"method": "vdW-DF2", "program": "VASP 6.6.1", "values": {"formation energy": -2.761}, "magnetic_order": "antiferromagnetic, undecided"}, {"method": "vdW-DF3-opt2", "program": "VASP 6.6.1", "values": {"formation energy": -2.598}, "magnetic_order": "ferromagnetic, undecided"}], "meta-GGAs": [{"method": "LAK", "program": "VASP 6.6.1", "values": {"formation energy": -2.762}, "magnetic_order": "ferromagnetic, undecided"}, {"method": "MS2", "program": "VASP 6.6.1", "values": {"formation energy": -2.49}, "magnetic_order": "ferromagnetic, undecided"}, {"method": "r²SCAN", "program": "our DFT code", "values": {"formation energy": -2.674, "cohesive energy": 6.14}, "magnetic_order": "antiferromagnetic", "vCPU_hours": 74, "longest_run": "Our DFT code, r²SCAN single point (48 atoms, 75 k-points, spin-polarised): 23 min on 32 vCPUs (Intel Xeon)"}, {"method": "r²SCAN+D3", "program": "our DFT code", "values": {"formation energy": -2.697}, "magnetic_order": "antiferromagnetic", "vCPU_hours": 35, "longest_run": "Our DFT code, r²SCAN+D3 single point with band energies (48 atoms, 64 k-points, bands at 143 k-points, spin-polarised): 14 min on 16 vCPUs (AMD EPYC)"}, {"method": "r²SCAN+D4", "program": "our DFT code", "values": {"formation energy": -2.704}, "magnetic_order": "antiferromagnetic", "vCPU_hours": 23, "longest_run": "Our DFT code, r²SCAN+D4 single point (48 atoms, 24 k-points, spin-polarised, light settings): 9.1 min on 16 vCPUs (Intel Xeon)"}, {"method": "r²SCAN+rVV10", "program": "our DFT code", "values": {"formation energy": -2.721, "cohesive energy": 6.28}, "magnetic_order": "antiferromagnetic", "vCPU_hours": 32, "longest_run": "Our DFT code, r²SCAN+rVV10 relaxation (24 atoms, 5×5×5 k-mesh, spin-polarised, 9 steps): 11 min on 32 vCPUs (Intel Xeon)"}, {"method": "r²SCAN+rVV10, corrected for spin–orbit coupling", "program": "our DFT code", "structure_from": "r²SCAN+rVV10", "spin_orbit_shift_from": {"formation energy": "r²SCAN+rVV10+SOC in our DFT code"}, "values": {"formation energy": -2.722}, "vCPU_hours": 7.5, "longest_run": "Our DFT code, r²SCAN+rVV10+SOC single point with band energies (24 atoms, 3×3×3 k-mesh, with a search for the band edges over many further k-points): 22 min on 16 vCPUs (Intel Xeon)"}, {"method": "r²SCAN, corrected for spin–orbit coupling", "program": "our DFT code", "structure_from": "r²SCAN", "spin_orbit_shift_from": {"formation energy": "r²SCAN+SOC in our DFT code"}, "values": {"formation energy": -2.675}, "vCPU_hours": 18, "longest_run": "Our DFT code, r²SCAN+SOC single point with band energies (48 atoms, 12 k-points, bands at 15 k-points): 69 min on 16 vCPUs (Intel Xeon)"}], "functionals with a Hubbard U": [], "hybrid functionals": [{"method": "HSE06+D3", "program": "our DFT code", "values": {"formation energy": -2.521}, "magnetic_order": "ferromagnetic, undecided", "vCPU_hours": 71, "longest_run": "Our DFT code, HSE06+D3 relaxation (24 atoms, 16 k-points, spin-polarised, 7 steps): 1.7 h on 16 vCPUs (Intel Xeon)"}, {"method": "r²SCAN0", "program": "our DFT code", "values": {"formation energy": -2.699}, "magnetic_order": "antiferromagnetic, undecided", "vCPU_hours": 247, "longest_run": "Our DFT code, r²SCAN0 relaxation (48 atoms, 4 k-points, spin-polarised, 7 steps): 2.6 h on 16 vCPUs (AMD EPYC)"}, {"method": "r²SCANh", "program": "our DFT code", "values": {"formation energy": -2.687}, "magnetic_order": "antiferromagnetic, undecided", "vCPU_hours": 144, "longest_run": "Our DFT code, r²SCANh relaxation (48 atoms, 4 k-points, spin-polarised, 7 steps): 1.7 h on 16 vCPUs (AMD EPYC)"}]}, "without_a_value": [{"methods": ["HSE06 in our DFT code", "HSEsol in our DFT code", "PBE0 in our DFT code", "B3LYP in our DFT code", "SCAN in VASP"], "why": "It gave no result. The electrons did not reach self-consistency."}, {"methods": ["AM05 in VASP"], "why": "It ran, and gave no value of this that we count. Its report says: Elemental O couldn't be calculated in AM05, so there is no formation energy."}, {"methods": ["revTPSS in VASP"], "why": "It gave no result. It was stopped before it finished."}, {"methods": ["r²SCAN-L in VASP"], "why": "Our set-up doesn't run it."}, {"methods": ["OFR2 in VASP"], "why": "Our set-up doesn't run it."}], "notes_on_the_results": {"notes_on_several_methods": [{"methods": ["PBE", "RPBE", "PBE+D3", "revPBE+D3"], "note": "Its relaxed structure has space group P-1."}]}}